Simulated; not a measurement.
{"formula": "Ca4RuAg", "space_group": "C2/c", "property": "orbital make-up of the electronic states", "method": {"name": "r²SCAN, with Löwdin's projections of the states", "program": "our DFT code", "known_error": "In our tests on 61 crystals, our DFT code and VASP agreed within 0.05 eV on a centre and 1 point on a share nine times in ten, but another choice of orbitals often changes a share by 10 to 60% of itself, and typically moves a centre by 0.1 eV, or by 0.3 for an early metal's d and 0.7 for a metal's p."}, "notes": ["Our DFT code projects the states on free atoms' orbitals, made orthogonal by Löwdin's method, and our own script averages over energy, so counts and shares are approximate.", "A shell's centre is the mean energy of the middle 80% of its filled states, over all its element's atoms, and its marks are the means around their 10% and 90% points. Its count includes its share of the bonds, so a formally empty shell has one too.", "Energies are from the Fermi level, and states are counted down to −12 eV. A shell may have gaps between its marks, so its centre is a mean and needn't be a level. Weight in a distant band can pull a mark far out, and the centre too.", "Densities of states are of both spins, and are converged to about 5%, except beside narrow peaks and in dips. Those at the Fermi level are averaged over about 0.1 eV, so beside a steep edge they take in its tail.", "The rest of the states lies in shells that aren't named, such as most elements' outer s, or in no orbital, as between the atoms. Most metals' empty p shells aren't projected on, so their neighbours' counts and shares take in part of that weight.", "The empty d shell of Ca is projected on for the shares, and not for the counts.", "The d shell of Ca is wide enough to take in part of the neighbours' states, so its weight at the Fermi level can be too high."], "structure": {"cell": {"a": 9.338, "b": 13.636, "c": 6.527, "beta": 122.45}, "sites": [["Ca", "8f", 0.1155, 0.1682, 0.0874], ["Ca", "8f", 0.2146, 0.4393, 0.2874], ["Ru", "4e", 0, 0.0017, 0.25], ["Ag", "4e", 0, 0.6373, 0.25]], "relaxed_in": "r²SCAN", "starting_structure": "a calculated one from the Alexandria database"}, "values": {"filled_shells": {"Ru 4d": {"electrons_per_atom": 8.3, "centre_eV": -1.1, "lower_mark_eV": -1.7, "upper_mark_eV": -0.3}, "Ag 4d": {"electrons_per_atom": 9.9, "centre_eV": -5.01, "lower_mark_eV": -5.1, "upper_mark_eV": -4.9}}, "states_at_the_fermi_level_per_eV_per_atom": 0.57, "mean_states_per_eV_per_atom_in_ranges_from_the_fermi_level": {"−1.5 to 0 eV": 1.16, "−0.3 to 0 eV": 0.92, "0 to 0.3 eV": 0.55, "0 to 1.5 eV": 0.73}, "shares_at_the_fermi_level_percent": {"Ca 3d": 42, "Ru 4d": 19, "Ag 4d": 1, "the rest": 38}, "states_at_the_fermi_level_per_eV_per_atom_of_its_element": {"Ca 3d": 0.36, "Ru 4d": 0.65, "Ag 4d": 0.019}}, "ground_state": {"method": "r²SCAN", "program": "our DFT code", "energy_above_hull_meV_per_atom": 73, "magnetic_order": "none"}, "notes_on_the_results": {"notes": ["Within 1.5 eV of the Fermi level the density of states, per eV and atom and averaged over about 0.1 eV, is highest (1.83) at −1.05 eV. It stays above half of that from −1.78 to −0.88 eV, which reaches beyond those 1.5 eV. Within 1.5 eV of the Fermi level it is lowest (0.54) at +0.05 eV."]}, "run_times": {"this_property": ["Our DFT code, r²SCAN single point with density of states, 2 runs (12 atoms, 6×6×6 k-mesh, 12×12×12 k-mesh for the density of states): 55 s to 1.9 min each on 16 vCPUs.", "Of these, the runs added for the analysis of the shells (methods run: r²SCAN) used 15 vCPU-minutes.", "Of these, the runs added for the analysis of the Fermi level (methods run: r²SCAN) used 30 vCPU-minutes.", "A calculation may also rest on runs that weren't added for it."]}}